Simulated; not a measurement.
{"material": "amorphous SiO₂/largely crystalline HfO₂ with an oxide layer of 50% Ga and 50% Li", "family": "dipole layers between amorphous silica and largely crystalline hafnia", "design": {"dopant": "Li", "codopant": "Ga", "share": 50}, "added_cations_1e14_per_cm2": {"Ga": 3.63, "Li": 3.63}, "method": "Learned potentials made this structure. NEP89 quenched the two films, and PET-MAD relaxed them, and then, with every mass set to 25 u, melted the middle of the stack at 5000 K, held it at 3200 K for 4.5 ps, cooled it to 1400 K in 9 ps and then to 100 K, and relaxed it. r²SCAN at 500 eV (PAW, Γ point, dipole correction) then relaxed it for up to 12 steps, towards 0.12 eV/Å. Atoms tagged 0 stayed where the potentials put them, and those tagged 2 moved as one body. The undoped stacks' and crystalline oxides' values were calculated beforehand in the DFT code, with the same PAW files. A threshold shift is the vacuum step of a blank, which is the same stack with a layer of HfO₂, less this stack's.", "check_against_measurements": "This method missed its check: for six elements, differences between mean shifts were 0.32 V off, where 0.25 was allowed and predicting no change gives 0.44. That supports a large change's direction, and not its size. The other quantities are unchecked. No measured shift was compared for Ga. No measured shift was compared for Li.", "limits": "There is no silicon channel, gate metal or fixed charge, and the layer was put at the interface by hand. The potentials have no explicit long-range electrostatics. PET-MAD's energies favour large dipoles more than r²SCAN's do, so it probably exaggerates differences between layers. The slab's free faces can set its gap. The melt's height is fixed by an assumed volume for each oxide, which the added thickness mostly repeats.", "note": "This is one small glass. Its step scatters from glass to glass by 0.6 to 1.2 V, depending on the layer, so only the mean of many is a prediction. A state's shares are as the DFT code divides it among the atoms, and another division would give other shares.", "zero_of_the_shifts": "The blank only adds HfO₂ to HfO₂, which should shift nothing, yet its vacuum step lies 0.26 ± 0.05 V from that of the stack with no layer, for an unknown cause. So the zero of these shifts is unsure by about that much, and those from the blank were mostly more negative than the measured ones.", "threshold_shift_of_all_cells_V": {"mean": -0.603, "standard_error": 0.082, "cells": 127, "mean_from_the_stack_with_no_layer": -0.336}, "r2SCAN": {"vacuum_step_hafnia_less_silica_eV": -1.429, "slab_gap_eV": 3.831, "highest_filled_state_shares": {"O": 0.94, "Si": 0.04, "Hf": 0.0, "Ga": 0.0, "Li": 0.02}, "lowest_empty_state_shares": {"O": 0.43, "Si": 0.01, "Hf": 0.52, "Ga": 0.02, "Li": 0.01}, "threshold_shift_V": -0.252, "largest_force_left_eV_per_angstrom": 0.116, "dopants": {"Ga": {"effective_coordination_number": 3.91, "oxygen_bond_angstrom": 1.848, "share_of_its_oxygens_on_Si": 0.6, "share_of_its_oxygens_on_Hf": 0.4}, "Li": {"effective_coordination_number": 3.31, "oxygen_bond_angstrom": 1.955, "share_of_its_oxygens_on_Si": 0.77, "share_of_its_oxygens_on_Hf": 0.31}}, "Si_O_Si_bridges": 40, "oxygens_on_one_Si": 16, "O_O_bonds": 0}, "structure_from_the_learned_potentials": {"cell_angstrom": [10.5, 10.5, 28.0], "elements": "O O Si O O Si O Si Si O O O Si O O O O O O O O O O Si O O O O O Si Si O Si Si O O O O Si O O O O Si Si O Si Si Si O O Si Si O Si O O O Si O O O Si O Si O O Si O O O Si O O Hf O O O Hf O Hf O O O O O O Hf O O Hf O O O O O Hf O Hf O Hf O Hf O Hf Hf O Hf Hf Hf O Hf O O Hf O O Hf O Hf O Hf O O O O O O O O Hf Hf O Hf O O O O Hf O Hf O O O O Ga Li O O O O O Li O Li O Ga Ga Li Ga", "tags": "1011100100000111101111000110011001011110001000101000001011010010000110101212212112111221121111211222112222122221212121221122122111121112222112121111111111111111", "positions_angstrom": [[7.017, 8.402, 11.431], [4.267, 9.809, 8.752], [6.358, 3.482, 12.831], [5.219, 4.46, 12.125], [2.724, 1.181, 10.102], [1.011, 0.326, 6.705], [6.202, 9.382, 6.832], [1.708, 2.648, 15.944], [4.406, 6.244, 7.174], [1.91, 1.123, 5.604], [3.037, 5.492, 7.564], [6.726, 3.792, 5.144], [10.164, 8.204, 6.592], [0.988, 6.222, 10.118], [0.617, 1.079, 11.84], [5.608, 2.088, 13.32], [1.699, 3.348, 11.614], [7.624, 4.59, 7.562], [1.97, 9.174, 10.214], [10.095, 8.753, 15.121], [7.546, 2.895, 11.859], [9.212, 9.678, 10.413], [8.337, 10.475, 7.822], [10.288, 6.881, 9.134], [7.386, 8.302, 8.871], [1.987, 3.982, 9.299], [0.45, 8.485, 12.564], [5.408, 3.419, 7.426], [9.9, 5.67, 8.128], [4.611, 0.816, 13.316], [0.818, 8.205, 14.125], [10.489, 1.35, 7.41], [3.357, 1.663, 6.13], [1.737, 4.776, 10.664], [8.288, 2.269, 6.491], [3.912, 5.677, 14.092], [2.877, 5.594, 11.529], [4.775, 7.202, 12.142], [8.164, 8.433, 10.298], [9.252, 4.658, 5.64], [2.946, 2.609, 7.411], [0.332, 9.541, 5.979], [6.54, 7.918, 13.952], [2.288, 4.052, 7.74], [7.985, 3.82, 6.172], [8.599, 2.178, 9.126], [8.223, 3.29, 10.357], [4.647, 9.438, 7.211], [2.78, 10.211, 9.343], [0.233, 6.815, 5.957], [1.908, 10.267, 7.929], [6.268, 4.406, 8.415], [8.918, 1.454, 7.729], [4.84, 5.424, 5.808], [4.206, 5.686, 12.498], [10.433, 8.205, 8.206], [5.185, 9.892, 12.698], [6.78, 3.95, 9.838], [7.622, 9.087, 7.486], [9.137, 7.131, 10.245], [4.16, 0.255, 6.358], [5.475, 5.844, 8.382], [2.082, 1.709, 11.515], [4.175, 7.852, 6.964], [10.364, 5.351, 6.596], [8.543, 8.26, 6.433], [1.026, 4.237, 6.739], [5.825, 8.374, 12.526], [2.219, 8.969, 14.402], [4.233, 2.712, 5.214], [9.58, 3.995, 10.731], [5.255, 3.833, 5.829], [8.187, 7.409, 15.842], [6.701, 0.728, 22.795], [6.927, 9.292, 18.721], [6.704, 4.227, 22.805], [1.45, 0.726, 22.796], [5.679, 9.365, 17.147], [2.745, 9.468, 22.427], [8.111, 7.473, 18.575], [9.45, 4.184, 17.719], [9.471, 2.476, 21.036], [3.131, 9.436, 17.053], [2.827, 0.797, 19.077], [6.227, 0.666, 19.205], [9.142, 7.728, 22.848], [6.749, 5.974, 20.844], [8.089, 9.209, 14.635], [2.849, 4.354, 18.818], [6.746, 9.478, 20.838], [1.667, 5.991, 18.657], [8.139, 4.321, 19.179], [2.957, 2.518, 16.928], [0.003, 5.952, 17.286], [6.75, 2.484, 20.842], [1.699, 3.902, 14.979], [6.855, 6.025, 15.319], [1.498, 5.972, 20.844], [2.748, 2.472, 22.43], [6.702, 7.729, 22.797], [4.222, 7.776, 17.465], [5.584, 7.652, 19.132], [7.997, 9.474, 22.422], [4.218, 9.47, 21.036], [0.084, 0.726, 21.322], [7.998, 2.474, 22.426], [0.469, 2.777, 17.097], [7.998, 5.974, 22.429], [2.746, 5.969, 22.431], [0.083, 7.724, 21.323], [3.891, 7.722, 22.854], [9.978, 0.756, 17.313], [3.896, 4.22, 22.856], [0.353, 4.224, 19.219], [5.332, 7.722, 21.326], [5.584, 6.309, 16.848], [4.22, 5.972, 21.043], [1.948, 2.58, 18.81], [1.449, 7.721, 22.799], [0.086, 4.225, 21.326], [5.704, 2.224, 17.089], [1.913, 9.556, 18.792], [9.142, 0.722, 22.847], [9.469, 9.476, 21.03], [2.766, 6.369, 16.799], [3.89, 0.716, 22.849], [1.5, 2.482, 20.843], [4.284, 0.504, 14.935], [0.351, 7.752, 19.135], [2.928, 7.714, 18.991], [6.819, 5.842, 18.646], [5.337, 4.224, 21.33], [7.257, 0.256, 15.403], [6.815, 2.542, 18.699], [7.78, 5.027, 16.821], [4.222, 2.474, 21.042], [1.496, 9.473, 20.84], [9.146, 4.223, 22.85], [5.332, 0.722, 21.324], [8.718, 10.158, 13.12], [9.699, 7.891, 17.317], [1.453, 4.224, 22.804], [0.258, 0.863, 19.094], [9.47, 5.975, 21.04], [6.904, 4.448, 14.051], [10.117, 10.035, 12.009], [1.775, 7.722, 11.305], [1.019, 6.623, 14.339], [1.259, 1.112, 15.51], [5.595, 4.204, 19.088], [3.197, 1.281, 12.649], [8.589, 9.813, 17.638], [10.277, 2.957, 12.059], [8.568, 2.218, 17.671], [4.337, 3.676, 17.567], [0.576, 9.514, 17.275], [2.597, 10.293, 15.517], [5.702, 0.604, 16.271], [0.303, 9.708, 9.341], [2.348, 5.659, 15.088]]}, "structure_after_r2SCAN": {"cell_angstrom": [10.5, 10.5, 28.0], "elements": "O O Si O O Si O Si Si O O O Si O O O O O O O O O O Si O O O O O Si Si O Si Si O O O O Si O O O O Si Si O Si Si Si O O Si Si O Si O O O Si O O O Si O Si O O Si O O O Si O O Hf O O O Hf O Hf O O O O O O Hf O O Hf O O O O O Hf O Hf O Hf O Hf O Hf Hf O Hf Hf Hf O Hf O O Hf O O Hf O Hf O Hf O O O O O O O O Hf Hf O Hf O O O O Hf O Hf O O O O Ga Li O O O O O Li O Li O Ga Ga Li Ga", "tags": "1011100100000111101111000110011001011110001000101000001011010010000110101212212112111221121111211222112222122221212121221122122111121112222112121111111111111111", "positions_angstrom": [[7.051, 8.382, 11.423], [4.267, 9.809, 8.752], [6.346, 3.387, 12.746], [5.203, 4.359, 12.038], [2.728, 1.184, 10.078], [1.011, 0.326, 6.705], [6.202, 9.382, 6.832], [1.77, 2.511, 15.796], [4.406, 6.244, 7.174], [1.91, 1.123, 5.604], [3.037, 5.492, 7.564], [6.726, 3.792, 5.144], [10.164, 8.204, 6.592], [0.988, 6.207, 10.106], [0.616, 1.054, 11.816], [5.604, 1.999, 13.24], [1.689, 3.324, 11.596], [7.624, 4.59, 7.562], [1.969, 9.176, 10.206], [10.153, 8.637, 15.033], [7.54, 2.797, 11.793], [9.232, 9.668, 10.387], [8.337, 10.475, 7.822], [10.288, 6.881, 9.134], [7.386, 8.302, 8.871], [1.976, 3.964, 9.29], [0.471, 8.407, 12.48], [5.408, 3.419, 7.426], [9.9, 5.67, 8.128], [4.605, 0.734, 13.244], [0.848, 8.079, 14.026], [10.489, 1.35, 7.41], [3.357, 1.663, 6.13], [1.724, 4.756, 10.65], [8.288, 2.269, 6.491], [3.951, 5.607, 14.017], [2.888, 5.56, 11.487], [4.831, 7.112, 12.059], [8.18, 8.429, 10.285], [9.252, 4.658, 5.64], [2.946, 2.609, 7.411], [0.332, 9.541, 5.979], [6.534, 7.87, 13.91], [2.288, 4.052, 7.74], [7.985, 3.82, 6.172], [8.599, 2.178, 9.126], [8.229, 3.278, 10.34], [4.647, 9.438, 7.211], [2.784, 10.211, 9.336], [0.233, 6.815, 5.957], [1.908, 10.267, 7.929], [6.268, 4.406, 8.415], [8.918, 1.454, 7.729], [4.84, 5.424, 5.808], [4.235, 5.615, 12.427], [10.433, 8.205, 8.206], [5.156, 9.816, 12.602], [6.802, 3.971, 9.832], [7.622, 9.087, 7.486], [9.142, 7.121, 10.242], [4.16, 0.255, 6.358], [5.475, 5.844, 8.382], [2.078, 1.689, 11.494], [4.175, 7.852, 6.964], [10.364, 5.351, 6.596], [8.543, 8.26, 6.433], [1.026, 4.237, 6.739], [5.833, 8.313, 12.479], [2.274, 8.799, 14.304], [4.233, 2.712, 5.214], [9.576, 3.993, 10.738], [5.255, 3.833, 5.829], [8.26, 7.282, 15.725], [6.794, 0.59, 22.657], [7.005, 9.151, 18.58], [6.797, 4.09, 22.667], [1.543, 0.588, 22.657], [5.758, 9.219, 17.007], [2.838, 9.331, 22.288], [8.18, 7.339, 18.432], [9.52, 4.048, 17.591], [9.564, 2.338, 20.898], [3.207, 9.298, 16.927], [2.901, 0.666, 18.925], [6.314, 0.53, 19.058], [9.236, 7.59, 22.709], [6.842, 5.837, 20.705], [8.126, 9.114, 14.583], [2.926, 4.214, 18.683], [6.839, 9.34, 20.7], [1.745, 5.85, 18.522], [8.224, 4.199, 19.05], [3.019, 2.389, 16.778], [0.078, 5.818, 17.159], [6.843, 2.347, 20.703], [1.744, 3.773, 14.839], [6.921, 5.912, 15.224], [1.591, 5.834, 20.705], [2.841, 2.334, 22.291], [6.795, 7.591, 22.658], [4.285, 7.638, 17.341], [5.661, 7.522, 19.003], [8.09, 9.337, 22.283], [4.311, 9.333, 20.898], [0.177, 0.588, 21.183], [8.091, 2.336, 22.287], [0.535, 2.639, 16.946], [8.091, 5.837, 22.29], [2.84, 5.832, 22.292], [0.176, 7.587, 21.184], [3.984, 7.584, 22.715], [10.05, 0.623, 17.168], [3.989, 4.082, 22.717], [0.431, 4.074, 19.079], [5.425, 7.584, 21.187], [5.655, 6.19, 16.734], [4.313, 5.835, 20.904], [2.015, 2.443, 18.663], [1.542, 7.584, 22.66], [0.18, 4.088, 21.188], [5.753, 2.111, 16.97], [1.988, 9.424, 18.658], [9.235, 0.585, 22.708], [9.562, 9.338, 20.892], [2.82, 6.229, 16.675], [3.983, 0.579, 22.71], [1.593, 2.344, 20.704], [4.317, 0.389, 14.851], [0.433, 7.626, 18.999], [3.003, 7.571, 18.868], [6.896, 5.71, 18.519], [5.43, 4.087, 21.191], [7.311, 0.183, 15.326], [6.889, 2.412, 18.556], [7.848, 4.889, 16.69], [4.316, 2.337, 20.904], [1.589, 9.335, 20.701], [9.239, 4.085, 22.711], [5.425, 0.585, 21.185], [8.768, 10.099, 13.103], [9.783, 7.759, 17.189], [1.546, 4.087, 22.666], [0.328, 0.727, 18.955], [9.563, 5.837, 20.901], [6.912, 4.353, 13.942], [10.154, 9.984, 11.983], [1.831, 7.683, 11.249], [1.03, 6.489, 14.218], [1.321, 0.975, 15.358], [5.676, 4.076, 18.952], [3.18, 1.221, 12.623], [8.668, 9.676, 17.506], [10.289, 2.917, 12.036], [8.643, 2.085, 17.548], [4.404, 3.556, 17.423], [0.661, 9.396, 17.142], [2.634, 10.142, 15.402], [5.741, 0.482, 16.171], [0.314, 9.712, 9.323], [2.368, 5.536, 14.975]]}, "run_times": ["melt and quench of 2 cells with the learned potential PET-MAD, 64 runs (160 atoms): 3,092 to 6,317 s each on 4 vCPUs (AMD EPYC, Intel Xeon).", "r²SCAN relaxation, 128 runs (160 atoms): 94 to 675 s each on 16 vCPUs (AMD EPYC, Intel Xeon).", "HSE06 single point, 4 runs (160 atoms): 408 to 799 s each on 16 vCPUs (AMD EPYC, Intel Xeon)."]}